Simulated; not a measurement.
{"formula": "Sc4Hf3Zr2", "space_group": "P3m1", "property": "magnetic ground state among collinear orders", "method": {"name": "r²SCAN", "program": "dft", "known_error": "On metals with no moment on V to Ni or in an f shell in our tests, it told rightly whether a magnet has a net moment or is an antiferromagnet in 4 of 7, gave moments to 7 of 18 that have no magnetic order, and made weak magnets' moments several times too large. Its competing phases and elements may have used any of our builds. Put on one zero, their energies agreed within 0.13 meV per atom in nine of ten, but about one magnetic run in fifty ended in another state."}, "notes": ["The moments are spins alone, and a site's is that within a sphere whose radius is about 0.4 of its atom's shortest bond.", "A label such as Sc1 counts that element's sites, in the structure's order.", "The values with spin–orbit coupling rest on a further run, with no atom moved and the spins started along c. All the others leave it out.", "r²SCAN can give a metal moments that are too large, or that the real one lacks, and can choose the wrong order."], "caution": "Some of these results are doubtful; see the notes after them.", "structure": {"cell": {"a": 3.233, "c": 23.524}, "sites": [["Sc", "1a", 0, 0, 0], ["Sc", "1a", 0, 0, 0.2156], ["Sc", "1b", "1/3", "2/3", 0.3325], ["Sc", "1b", "1/3", "2/3", 0.5463], ["Hf", "1a", 0, 0, 0.4409], ["Hf", "1a", 0, 0, 0.7788], ["Hf", "1b", "1/3", "2/3", 0.1076], ["Zr", "1b", "1/3", "2/3", 0.6746], ["Zr", "1b", "1/3", "2/3", 0.8866]], "relaxed_in": "r²SCAN", "starting_structure": "a calculated one from the Alexandria database"}, "values": {"magnetic_order": "antiferromagnetic", "kind_of_order_is_decided_in_this_method": false, "net_moment_μB_per_formula_unit": 0.0, "site_moments_μB": {"Sc1": [0.11, -0.11], "Sc2": [0.33, -0.33], "Sc3": [0.31, -0.31], "Sc4": [0.17, -0.17]}, "with_spin_orbit": {"sizes_of_spin_moments_μB": {"Sc": {"from": 0.12, "to": 0.32}}}, "without_it_on_the_same_k_points": {"sizes_of_spin_moments_μB": {"Sc": {"from": 0.12, "to": 0.33}}}, "list_of_orders": [{"order": "parallel spins", "energy_meV_per_magnetic_atom": 0}, {"order": "the ground state's order (spins opposed in none of the Sc2–Sc3 pairs at 3.32 Å and all of the Sc2–Sc4 pairs at 15.85 Å)", "energy_meV_per_magnetic_atom": 0.1}, {"order": "spins opposed in all of the Sc2–Sc3 pairs at 3.32 Å and all of the Sc2–Sc4 pairs at 15.85 Å", "energy_meV_per_magnetic_atom": 4.0}]}, "ground_state": {"method": "r²SCAN", "program": "dft", "energy_above_hull_meV_per_atom": 55}, "notes_on_the_results": {"notes": ["By their coarse meshes of k-points, the list's energies can be several meV off.", "The magnetic order is undecided, since the lowest states are too close to rank with confidence. One of them has a net moment of 1.5 μB per formula unit, and the values are for another. Spins are parallel out to 15.65 Å, and opposed in all of the Sc2–Sc4 pairs at 15.85 Å and in none of the Sc2–Sc2 pairs at 16.17 Å. The spins form (001) layers 2.8 to 15.7 Å apart, three up and three down.", "This is the lowest state found from 18 collinear starts. The list's distances and energies, per magnetic atom, are from rougher runs with fewer k-points, on the structure relaxed from parallel spins. With the full k-points, and relaxed only where that promised a gain, this state lies 0.3 meV per magnetic atom below parallel spins. Relaxing this order promised next to no gain, so its structure is the one to which the parallel start relaxed. The list leaves out further states, from +4.9 up. The atoms that count as magnetic here are 3/4 of the Sc."]}}